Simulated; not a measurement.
{"formula": "CaAgF3", "space_group": "Cmmm", "property": "elastic stiffness", "method": {"name": "r²SCAN, from the stresses under strains of about 1% with the atoms relaxed, at 0 K", "program": "dft", "known_error": "In our tests of r²SCAN on semiconductors and insulators without moments, the bulk modulus was typically 6% from the measured one (167 crystals), and the shear modulus 4%, mostly too high (57)."}, "notes": ["The constants are the independent ones, in Voigt's notation, with x along a and y in the plane of a and b.", "The remaining notes are on the crystal's structure and ground state.", "r²SCAN puts Cu's and Ag's filled d levels too high, so such a compound's gap is typically 1 to 2 eV too narrow, and can close."], "values": {"bulk_modulus_GPa": null, "shear_modulus_GPa": null, "young_modulus_GPa": null, "poisson_ratio": null, "elastically_stable": false, "elastic_constants_GPa": {"C11": 107, "C12": 51.5, "C13": 34.8, "C22": 69.5, "C23": 34.0, "C33": 87.5, "C44": -4.8, "C55": 8.0, "C66": 13.9}, "density_g_per_cm3": 4.18}, "structure": {"cell": {"a": 8.273, "b": 11.245, "c": 3.499}, "sites": [["Ag", "2a", 0, 0, 0], ["Ag", "2b", 0.5, 0, 0], ["Ca", "4f", 0.25, 0.25, 0.5], ["F", "4j", 0, 0.1678, 0.5], ["F", "8p", 0.2116, 0.3714, 0]], "relaxed_in": "r²SCAN", "starting_structure": "a calculated one from the Alexandria database"}, "ground_state": {"method": "r²SCAN", "program": "dft", "energy_above_hull_meV_per_atom": 121, "magnetic_order": "none"}, "notes_on_the_results": {"notes": ["The crystal is mechanically unstable, and has no moduli: the strain ε₄ lowers its energy.", "The remaining notes are on the crystal's structure and ground state.", "Another structure of this formula, one from Alexandria in space group Pnma, lies 52 meV per atom below the crystal."]}, "run_times": {"this_property": ["r²SCAN relaxation in a fixed cell for the elastic constants, 6 runs (10 atoms, 120 k-points): from 6 s (3 steps) to 20 s (4 steps) on 16 vCPUs, summing to 70 s.", "r²SCAN relaxation in a fixed cell for the elastic constants (10 atoms, 120 k-points, 1 step): 16 s on 4 vCPUs (Intel Xeon).", "Together these used 20 vCPU-minutes."]}}